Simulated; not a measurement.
{"step": "CoCp(CO)2* → Co(cyclo[CCHCHCHCH])(CO)2* + H*", "covered_by": "Si*, 24 in the cell, or 16.1 a nm²", "abbreviations": {"Cp": "cyclopentadienyl, C5H5"}, "face": "CoSi₂(111)", "about": "Part of a network of reactions for the thermal atomic layer deposition of CoSi2 on itself. The slab was cut from the crystal at rev-vdW-DF2's lattice (a = 5.349 Å), and is 10.7 Å thick, with its lowest 50% of atoms held and Si outermost. In rev-vdW-DF2 it had the lowest surface energy of 18 endings of 9 low-index faces that aren't polar, each in its smallest cell, at chemical potentials midway between those of the film's equilibria with its two neighbouring solids. In rev-vdW-DF2's tests of this slab with Cl, CO and an adatom, a finer k-mesh than the energies' moved an energy of adsorption by up to 0.02 eV (1.6%), a wider cell (where the site was the same) by 0.01 eV (1.2%), and more held layers by 0.09 eV (7.5%), where the percentages are of those energies' mean size.", "method": "Plane-wave PAW DFT in our DFT code. rev-vdW-DF2 made the structures and vibrations, from starts that learned potentials proposed, and r²SCAN+rVV10, optB88-vdW and RPBE are single points on those structures. optB88-vdW is close kin to rev-vdW-DF2, so their agreement shows little. RPBE has no dispersion, so it binds large fragments too weakly, to the slab and to each other. A star marks what is adsorbed. Energies are electronic, with no zero-point energy unless they say so. PET-MAD ran with D3 dispersion. The slab is Co48Si96, with its lowest 72 atoms held, in a cell of 1.49 nm² by 32.5 Å, with a dipole correction. Its k-mesh is 2×2 shifted for structures and 3×3 shifted for energies, which are extrapolated from a Gaussian smearing of 0.2 eV. Each energy had a search for lower electronic states. rev-vdW-DF2's also tested for a magnet, and the other methods have spin only where it found one. In a bond or a structure the slab's atoms are marked (s) and the layer's (l), and z is from the slab's highest atom under the layer alone. Atoms count as bonded within 1.22 times the sum of their covalent radii plus 0.1 Å, and hollows of different stacking aren't told apart. Wavenumbers are with the slab held still, so by the reduced mass the stretch of a bond to one of its atoms is too low, by up to about half where that atom is much the lighter. The layer is held still too, so the stretch of a heavy atom's bond to one of its light atoms can be several times too low. The layer serves as the surface. Its atoms stay near their places in the lowest arrangement found in which all touch the slab, and none of the slab's moves by over about 1.8 Å. Each energy is taken against that layer alone. Whatever the equation names is added to the whole layer. Whether such a layer would form, or last at a process's temperature, isn't tested here. Each reactant and product is at its lowest found, in a cell of its own with the whole layer.", "the_layer_alone_in_rev-vdW-DF2": {"copies_by_their_bonds": {"Si to 1 Si": 12, "Si to 1 Co and 3 Si": 12}, "contacts_of_bonding_length_between_copies": {"Si–Si": 36}}, "search": "The learned potential PET-MAD began 18 scans and 40 guesses with the bonds half made, and refined the lowest. DFT tried 3 of its lowest paths, and a lower one may exist. Moves between sites are taken to be faster than the step.", "known_errors": ["Against 15 barriers of small molecules on Ru, Rh, Ir and NiAl, derived from measurements (three are those of functionals that match molecular beams, one of them RPBE), the mean absolute error was 0.41 eV (46% of the mean size) in rev-vdW-DF2, 0.50 (55%) in r²SCAN+rVV10, 0.35 (39%) in optB88-vdW and 0.16 (18%) in RPBE. On average rev-vdW-DF2 put the 7 from the gas 0.56 eV (77%) too low, the 5 splittings on the surface 0.29 eV (31%) too low and the 3 recombinations 0.28 eV (22%) too high. In rev-vdW-DF2, 29 differences between them of over 0.2 eV (0.87 on average) were 58% off, and 86% had the right sign. So rev-vdW-DF2 missed our pass mark (0.2 eV and 25%, with differences under 50% off and 85% right in sign). RPBE met it. Trends between faces are barely tested. No measured case had a halogen, a precursor or a large ligand, or was on Mo or a silicide.", "In all 26 whole reactions that were checked against tabulated enthalpies (of metal halides, carbonyls and RuO₄), all four methods put the way from the gaseous precursor to the film too far uphill, by a mean 1.6 to 1.9 eV a molecule (47% to 57% of the mean size). Their spread doesn't show this error, and how it's shared among the steps is unknown.", "That check is of clean faces. Among spectators only two values were checked, water's binding among O on Ru and CO's barrier to burning among O on Rh (with 0.44 of a layer, against the measured 0.5), and the mean absolute error was 0.18 eV (20% of the mean size) in rev-vdW-DF2, 0.33 (37%) in r²SCAN+rVV10, 0.18 (21%) in optB88-vdW and 0.27 (30%) in RPBE. These are too few for a pass.", "A lower arrangement may exist. A fragment that is no step's reactant has seldom had such a start.", "Of 161 random states and tops on covered faces, a search twice as long from another seed found one lower by over 0.1 eV for 29 (18%), by 1.12 eV at most, and only a higher one for 25. It found one for 1 of the 2 that had none.", "In 14 random cases with no spin in the narrower cells, VASP's r²SCAN+rVV10 gave the saddles' heights over their two ends within 0.008 eV of this program's on average (1.0% of their mean size), and 0.04 eV at worst."], "outcome": "The top is a saddle that was converged on DFT's forces, with a negative curvature along its mode. DFT relaxations from its two sides gave the structures before and after it. Those could stop at 0.05 eV/Å, so either may be a shelf and no true minimum.", "top_above_the_reactants_eV": {"covered": {"rev-vdW-DF2": 0.91, "r²SCAN+rVV10": 1.03, "optB88-vdW": 0.9, "RPBE": 0.94, "range": "0.13 eV, 14% of their mean size (0.13 eV without RPBE)"}, "clean": {"rev-vdW-DF2": 0.79, "r²SCAN+rVV10": 0.64, "optB88-vdW": 0.96, "RPBE": 1.02}}, "top_above_the_free_molecule_eV": {"covered": {"rev-vdW-DF2": 0.05, "r²SCAN+rVV10": -0.08, "optB88-vdW": -0.07, "RPBE": 1.33, "range": "1.41 eV, 369% of their mean size (0.13 eV without RPBE)", "signs": "differ"}, "clean": {"rev-vdW-DF2": -0.53, "r²SCAN+rVV10": -0.98, "optB88-vdW": -0.36, "RPBE": 1.07}}, "rise_of_the_top_from_the_clean_face_eV": {"rev-vdW-DF2": 0.58, "r²SCAN+rVV10": 0.91, "optB88-vdW": 0.3, "RPBE": 0.26, "range": "0.65 eV, 127% of their mean size (0.61 eV without RPBE)", "signs": "agree"}, "rates": {"about": "By transition-state theory, at kT/h over the highest in free energy of the top and the two sides, with no tunnelling, diffusion or count of equivalent paths. Where two fragments meet, a constant is per site, and is to be multiplied by both coverages. The adsorbate's atoms vibrate harmonically on a rigid slab, with imaginary modes and those under 50 cm⁻¹ raised to that, which understates the entropy of what is loosely bound. They leave out the layer's own vibrations and the entropy of its arrangements. The products apart have no energy here, so no rise to them is counted.", "°C": [200, 300, 400], "forward": {"rev-vdW-DF2_zero_point_change_to_the_top_eV": -0.19, "rev-vdW-DF2_prefactor_over_the_top_at_300_°C_per_s": "1.9e+13", "log10_rate_constant_per_s": {"rev-vdW-DF2": [5.5, 6.9, 7.9], "r²SCAN+rVV10": [4.2, 5.8, 7.0], "optB88-vdW": [5.6, 7.0, 8.0], "RPBE": [5.2, 6.7, 7.7], "range": [1.4, 1.2, 1.0], "range_without_RPBE": [1.4, 1.2, 1.0]}}, "from_the_gas": {"about": "Of an ideal gas that is trapped at every collision, and then either leaves or takes this step, on 15 sites a nm².", "collisions_per_site_and_s_at_10_Pa": [6000.0, 5500.0, 5000.0], "log10_chance_per_collision": {"rev-vdW-DF2": [-4.0, -4.0, -4.0], "r²SCAN+rVV10": [-2.7, -2.9, -3.1], "optB88-vdW": [-2.8, -3.0, -3.1], "RPBE": [-17.7, -15.3, -13.6], "range": [15.0, 12.4, 10.5], "range_without_RPBE": [1.3, 1.1, 0.9]}}}, "in_rev-vdW-DF2": {"apart": {"CoCp(CO)2*": "Co to 1 Si; C to 1 Si"}, "along_the_path": {"before": {"eV_against_the_top_on_the_structures_mesh": -0.16, "parting_C6–H7_Å": 1.21, "bonded": "Co to 1 Si; C to 1 Si"}, "top": {"eV_against_the_top_on_the_structures_mesh": 0.0, "parting_C6–H7_Å": 1.6, "bonded": "Co to 1 Si; C to 1 Si"}, "after": {"eV_against_the_top_on_the_structures_mesh": -0.38, "parting_C6–H7_Å": 2.6, "bonded": "Co to 1 Si; C to 1 Si"}}, "at_the_top": {"bonds_to_the_slab_Å": {"Co1–Si(l)": [2.28], "C6–Si(l)": [1.89]}, "own_bonds_Å": {"Co1–C2": 2.33, "Co1–C4": 2.04, "C2–C4": 1.42, "C4–C6": 1.47, "Co1–H7": 1.58, "C6–C8": 1.46, "C2–C10": 1.45, "C8–C10": 1.37, "Co1–C12": 1.75, "C12–O13": 1.15, "Co1–C14": 1.77, "C14–O15": 1.16}, "bader_charge_e": -0.87, "bader_charges_e": {"Co1": 0.4, "C2": -0.09, "C4": -0.14, "C6": -0.7, "C8": -0.04, "C10": -0.02, "C12": 0.93, "O13": -1.12, "C14": 0.89, "O15": -1.12}, "work_function_eV": {"the_layer_alone": 5.13, "with_it": 4.81}, "wavenumbers_cm-1": "656i 32 58 60 73 82 84 95 145 182 201 238 277 335 412 429 479 505 518 549 586 636 705 743 778 815 826 849 887 981 1038 1049 1111 1133 1253 1341 1358 1454 1530 1969 2003 3092 3112 3120 3135", "structure_Å": "Co1 0.00 0.00 4.81; C2 1.53 0.54 6.47; H3 1.41 -0.11 7.33; C4 2.00 0.13 5.20; H5 2.46 -0.83 4.94; C6 2.09 1.36 4.39; H7 0.50 1.36 4.17; C8 1.99 2.48 5.32; H9 2.04 3.53 5.02; C10 1.60 1.99 6.54; H11 1.35 2.58 7.42; C12 -1.33 1.00 5.36; O13 -2.18 1.65 5.79; C14 -0.33 -1.69 5.19; O15 -0.61 -2.76 5.53; Si(l) -0.69 -0.41 2.67; Si(l) 2.55 1.43 2.56"}}, "notes": ["The two faces' tops are bound in unlike ways, so their difference includes a change of path.", "In RPBE the reactant lies above the free molecule at this structure, so barriers and rates from that state mean little there."], "run_times": ["a search for a fragment's layers with the learned potential PET-MAD (179 atoms): 16,302 s on 16 vCPUs (Intel Xeon).", "anneals by molecular dynamics, and relaxations with a learned potential, and not DFT (168 atoms): 153 s on one shared H100.", "relaxations with a learned potential, and not DFT (168 atoms): 1 s on one shared H100.", "rev-vdW-DF2 relaxation of a slab in our DFT code, 2 runs (168 atoms): 102 to 139 s each on 16 vCPUs (AMD EPYC).", "rev-vdW-DF2 single point on a slab in our DFT code, with a search for lower electronic states, 3 runs (168 atoms): 45 to 819 s each on 16 vCPUs (AMD EPYC, Intel Xeon).", "a search for a fragment's poses with the learned potential PET-MAD (183 atoms): 4,330 s on 16 vCPUs (Intel Xeon).", "a search for a step's saddles with the learned potential PET-MAD (183 atoms): 3,176 s on 16 vCPUs (Intel Xeon).", "rev-vdW-DF2 search for a saddle and its ends in our DFT code, with the learned potential PET-MAD choosing the steps (183 atoms): 2,216 s on 16 vCPUs (AMD EPYC).", "r²SCAN+rVV10 single point on a slab in our DFT code, with a search for lower electronic states, 2 runs (168 to 183 atoms): 418 to 731 s each on 16 vCPUs (AMD EPYC, Intel Xeon).", "optB88-vdW single point on a slab in our DFT code, with a search for lower electronic states, 2 runs (168 to 183 atoms): 122 to 150 s each on 16 vCPUs (AMD EPYC).", "RPBE single point on a slab in our DFT code, with a search for lower electronic states, 2 runs (168 to 183 atoms): 120 to 133 s each on 16 vCPUs (AMD EPYC).", "a run of our DFT code that needed more memory (183 atoms): 277 s on 16 vCPUs (AMD EPYC).", "rev-vdW-DF2 single point on a slab in our DFT code, with a search for lower electronic states (183 atoms): 785 s on 32 vCPUs (Intel Xeon).", "rev-vdW-DF2 force constants of an adsorbate by finite differences in our DFT code, 3 runs (183 atoms): 1,306 to 5,746 s each on 16 vCPUs (AMD EPYC, Intel Xeon)."]}